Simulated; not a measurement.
{"formula": "Tl2GeOS2", "space_group": "P-1", "property": "electric field gradients and quadrupole couplings", "method": {"name": "r²SCAN+rVV10", "program": "dft", "known_error": "In our tests on 74 crystals, 83 quadrupole couplings of various elements lay typically 10% from the measured ones, and within 25% four times in five, though small ones can be far off."}, "notes": ["The gradients are for atoms at rest. Vzz is the tensor's principal value of largest size. A coupling is the size of eQVzz/h, for the isotope's tabulated quadrupole moment Q (Stone, IAEA, INDC(NDS)-0833, 2021). A site's number counts its element's sites in the structure's order.", "Spin–orbit coupling is left out, which can move the gradients at and beside Tl. In our tests it moved some heavy elements' by next to nothing, and Bi's in Bi₂Se₃ by over half.", "We haven't compared a gradient at Tl1 and Tl2 with measurement, so the known error doesn't cover it.", "The remaining notes are on the crystal's structure and ground state.", "The gap in r²SCAN+rVV10 is typically 20 to 30% too narrow, by our tests.", "With spin–orbit coupling a gap in r²SCAN+rVV10 is usually too narrow, so it needn't be nearer the real one than the gap without."], "caution": "Some of these results are doubtful; see the notes after them.", "values": {"sites": {"Tl1": {"Vzz_1e21_V_per_m2": -12.0, "asymmetry": 0.68}, "Tl2": {"Vzz_1e21_V_per_m2": -7.65, "asymmetry": 0.65}, "Ge": {"Vzz_1e21_V_per_m2": 9.51, "asymmetry": 0.21, "isotope": "73Ge", "quadrupole_coupling_size_MHz": 45.1, "highest_NQR_line_MHz": 7.48}, "O": {"Vzz_1e21_V_per_m2": 8.86, "asymmetry": 0.96, "Vzz_axis": "at 43° to its shortest bond (to Ge)", "isotope": "17O", "quadrupole_coupling_size_MHz": 5.48, "highest_NQR_line_MHz": 1.46}, "S1": {"Vzz_1e21_V_per_m2": 13.2, "asymmetry": 0.1, "isotope": "33S", "quadrupole_coupling_size_MHz": 22.1, "highest_NQR_line_MHz": 11.1}, "S2": {"Vzz_1e21_V_per_m2": 13.3, "asymmetry": 0.05, "isotope": "33S", "quadrupole_coupling_size_MHz": 22.4, "highest_NQR_line_MHz": 11.2}}}, "structure": {"cell": {"a": 6.617, "b": 6.961, "c": 7.521, "alpha": 85.87, "beta": 69.59, "gamma": 63.7}, "sites": [["Tl", "2i", 0.103, 0.0749, 0.1549], ["Tl", "2i", 0.2286, 0.3368, 0.6719], ["Ge", "2i", 0.421, 0.4616, 0.1794], ["O", "2i", 0.2975, 0.546, 0.9885], ["S", "2i", 0.2484, 0.7163, 0.4074], ["S", "2i", 0.5391, 0.854, 0.7408]], "relaxed_in": "r²SCAN+rVV10", "starting_structure": "a calculated one from the Open Quantum Materials Database"}, "ground_state": {"method": "r²SCAN+rVV10", "program": "dft", "energy_above_hull_meV_per_atom": 58, "magnetic_order": "none"}, "notes_on_the_results": {"notes": ["By Löwdin's projections, O's p orbital along the axis of Vzz holds 1.50 electrons, and the two across it 1.74 each on average. These counts move charge from anions to cations, so they compare only between sites with like neighbours, and to about 0.03 electron. In our tests such counts followed large changes of a gradient, but not always those of about 10%.", "Where the asymmetry is near 1, Vzz's sign and axis say little."]}, "run_times": {"this_property": ["r²SCAN+rVV10 single point with electric field gradients (12 atoms, 150 k-points): 10 s on 16 vCPUs (Intel Xeon).", "r²SCAN+rVV10 single point (12 atoms, 150 k-points): 14 s on 16 vCPUs (Intel Xeon).", "Together these used 6.4 vCPU-minutes."]}}